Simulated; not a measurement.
{"formula": "CsKLiBr3", "space_group": "Cmcm", "property": "effective masses", "method": {"name": "r²SCAN+rVV10 without spin–orbit coupling or phonons, as the bare bands' conductivity masses, averaged over each edge's carriers at 300 K", "program": "The DFT code and BoltzTraP2 26.3.1", "known_error": "We have no test on bands as narrow as its holes', whose masses depend strongly on the functional, and whose real carriers often hop as small polarons, while in our tests the electrons' masses of 12 semiconductors were 8% off HSE06's."}, "notes": ["A carrier's mass is the harmonic mean over directions.", "The distance to the next band is the least at one k-point, among the states within 0.1 eV of the edge.", "The remaining notes are on the crystal's structure and ground state.", "The gap of a halide in r²SCAN+rVV10 is typically 25 to 35% too narrow, by our tests."], "values": {"electron_mass_mₑ": 0.4, "electron_masses_by_direction_mₑ": {"along a": 0.38, "along c": 0.4, "along b": 0.4}, "electron_density_of_states_mass_mₑ": 0.39, "effective_density_of_conduction_states_at_300_K_per_cm3": 6.1e+18, "conduction_bottom_at": "Γ", "distance_to_the_next_conduction_band_eV": 0.87, "hole_mass_mₑ": 3.7, "hole_masses_by_direction_mₑ": {"along a": 1.7, "along b": 5.0, "along c": 39}, "hole_density_of_states_mass_mₑ": 4.8, "effective_density_of_valence_states_at_300_K_per_cm3": 2.6e+20, "valence_top_at": "Γ", "distance_to_the_next_valence_band_eV": 0.0}, "structure": {"cell": {"a": 4.554, "b": 15.127, "c": 12.204}, "sites": [["Cs", "4c", 0, 0.2634, 0.25], ["K", "4a", 0, 0, 0], ["Li", "4c", 0, 0.5448, 0.25], ["Br", "4c", 0, 0.9526, 0.25], ["Br", "8f", 0, 0.3636, 0.5802]], "relaxed_in": "r²SCAN+rVV10", "starting_structure": "a calculated one from the Alexandria database"}, "ground_state": {"method": "r²SCAN+rVV10", "program": "dft", "energy_above_hull_meV_per_atom": 28, "magnetic_order": "none"}, "run_times": {"this_property": ["r²SCAN+rVV10 single point with band energies, 5 runs (12 atoms, 24 k-points): from 5 s (bands at 129 k-points) to 30 s (bands at 320 k-points) on 16 vCPUs, summing to 75 s.", "r²SCAN+rVV10 single point with band energies (12 atoms, 24 k-points, bands at 25 k-points): 10 s on 4 vCPUs (AMD EPYC).", "BoltzTraP2, band interpolation and Boltzmann transport (12 atoms, 11 bands, 273 irreducible k-points): 11 s on 4 vCPUs (AMD EPYC).", "Together these used 21 vCPU-minutes."]}}